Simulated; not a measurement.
{"material": "perovskite CaTiO₃ with 1 W for Ti and 1 Ca vacancy in 8 formula units, in the lowest arrangement found, stress-free", "wanted": "its permittivity, soft modes and gap, as a capacitor's dielectric", "series": ["perovskite ATiO₃ with 1 W for Ti and 1 A vacancy in 8 formula units, in the lowest arrangement found, stress-free: A changes"], "method": "Plane-wave PAW DFT in VASP 6.6.1 (a patched build, r10), at 0 K and without spin, in a neutral periodic cell, Ca₇Ti₇WO₂₄. It has a cutoff of 600 eV, mostly the GW potentials, a correction for Pulay stress, and 8 k-points, moved a quarter of a step off Γ. The learned potential PET-MAD searched for distortions from 34 shaken starts, and PBEsol relaxed its lowest 3 minima and went on from the lowest. Each functional relaxed the atoms and the lattice itself, and went on downhill wherever a vibration at Γ was unstable, alone or with a strain, whose stiffness was taken from the learned potential. So only distortions with this cell's period were tried. Force constants are by central differences: along all 114 directions in PBEsol, and along the soft and polar ones (18 in r²SCAN+rVV10 and 20 in the LDA) in the others, with PBEsol's between the rest. Optical permittivities and Born charges are by perturbation theory, which VASP doesn't have for meta-GGAs. So each permittivity that is labelled r²SCAN+rVV10 has that functional's structure and forces, but PBEsol's optical part and Born charges on that structure. For fields of 1 MV/cm, the atoms are relaxed at fixed strain under the field's forces on their zero-field Born charges, with the symmetry that the field leaves. Gaps are on a finer mesh through Γ. A hybrid's is for the r²SCAN+rVV10 structure, as PBEsol's gap there plus the hybrid's change from it on a coarse mesh. The dielectric-dependent hybrid is PBE0 with its share of exact exchange set to 1 over PBEsol's mean optical permittivity there.", "definitions": "Permittivities are relative and at fixed strain, for one domain with classical ions at 0 K, and have no part from moving walls, hopping defects or carriers. a, b and c are the conventional axes of the ideal perovskite structure, as this cell deforms them. Where it shears them, values along a, b and c are along the three perpendicular directions that lie nearest to them. A mean is a third of the trace. A numerical range is for every force constant being 0.1 eV/Å² stiffer or softer, and a permittivity is given as over a value where a direction that carries a dipole is too flat to resolve. The permittivity between two fields is the change in electric displacement over the change in field, each applied to the relaxed cell. An axis's soft mode is the lowest transverse vibration that gives at least a tenth of the ions' permittivity along it, or else the one that gives most. Where several give about a tenth, a slight change in the forces can change which that is. A negative frequency is an imaginary one. A polar distortion is one that allows a polarisation which the ions on their ideal sites wouldn't, and may be only a dopant's off-centring. Shifts are from the nearest ideal sites, less the anions' mean shift. Their polarisation has no part from the electrons, and includes that of the atoms that move around a dopant or vacancy, which isn't ferroelectricity. Space groups hold within 0.012 Å, and coordinations are Hoppe's effective ones. A cell's framework is the bonds of the cations on Ti's sites, up to 1.3 times each one's mean length. The cell counts as its phase while it keeps most of the ideal framework's bonds, gains few others, and keeps roughly its shape, so it may be tilted, distorted, or rebuilt around a dopant.", "known_errors": ["Against measurements, where the first method is judged by marks that were set beforehand. In these checks alone, a cell with any polar distortion counts as having a 1/ε of 0, since none of the measured crystals is ferroelectric.", "1/ε of titanates and KTaO₃ at room temperature, in r²SCAN+rVV10, PBEsol and the LDA: 5 values are off by a mean 46%, 61% and 32%, or with signs −43%, −61% and −12% (mark 20%). That misses. Scored again afterwards, with each polar cell's own permittivity: 5 values are off by a mean 36%, 42% and 32%, or with signs −33%, −41% and −12%.", "1/ε of rutile, titanates and BaZrO₃ under 50 K, in r²SCAN+rVV10, PBEsol and the LDA: 6 values are off by a mean 32%, 49% and 31%, or with signs −27%, −49% and −2.7% (mark 20%). That misses.", "1/ε between undoped oxides or their axes, in r²SCAN+rVV10, PBEsol and the LDA: 20 changes are off by 23%, 24% and 26% of their mean size (mark 50%); the sign is right in 20, 20 and 20 of 20 (mark 80%). That passes. Scored again afterwards, with each polar cell's own permittivity: 20 changes are off by 24%, 26% and 26% of their mean size; the sign is right in 20, 19 and 20 of 20.", "1/ε with doping or alloying, in rutile, perovskites and MgO, where Al in rutile has only a sign, in r²SCAN+rVV10, PBEsol and the LDA: 7 changes are off by 132%, 122% and 136% of their mean size (mark 50%); the sign is right in 8, 5 and 7 of 10 (mark 80%). That misses. Scored again afterwards, with each polar cell's own permittivity: 7 changes are off by 62%, 72% and 63% of their mean size; the sign is right in 8, 6 and 7 of 10.", "Whether a crystal, alloy or strained film is ferroelectric when cold, in r²SCAN+rVV10, PBEsol and the LDA: it's right in 17, 15 and 17 of 19 (mark 80%). That passes.", "SrTiO₃'s permittivity between ±1 MV/cm at room temperature, from a fit that is probably extrapolated, and which of two directions in rutile a field lowers more, in r²SCAN+rVV10, PBEsol and the LDA: 1 value is off by 39%, 54% and 17%, or with signs 39%, 54% and 17% (mark 30%); the sign is right in 1, 1 and 1 of 1 (mark 100%). That misses.", "Undoped oxides' soft modes at room temperature, in r²SCAN+rVV10, PBEsol and the LDA: 11 values are off by a mean 17%, 27% and 15%, or with signs −14%, −27% and −9% (mark 15%). That misses.", "Undoped oxides' lattice constants at room temperature, in r²SCAN+rVV10, PBEsol and the LDA: 12 values are off by a mean 0.2%, 0.3% and 1.2%, or with signs −0.2%, −0.3% and −1.2% (mark 0.5%). That passes.", "Undoped oxides' optical permittivity, which for the first method is PBEsol's on its structure, in r²SCAN+rVV10, PBEsol and the LDA: 7 values are off by a mean 15%, 16% and 15%, or with signs 15%, 16% and 15% (mark 10%). That misses.", "Undoped oxides' gaps, mostly optical ones, in HSE06, the dielectric-dependent hybrid, r²SCAN+rVV10, PBEsol and the LDA: 18 values are off by a mean 8%, 6%, 29%, 42% and 40%, or with signs −2.6%, 3.0%, −29%, −42% and −40% (mark 10%); 11 changes are off by 38%, 20%, 38%, 48% and 43% of their mean size (mark 50%); the sign is right in 10, 11, 10, 9 and 10 of 11 (mark 80%). That passes.", "Undoped CaTiO₃'s permittivity in r²SCAN+rVV10 is about 290 to 590 along its axes, against a measured 170 at room temperature (quoted by Železný and others).", "A ferroelectric cell's permittivity is that of one frozen domain. So a dopant or strain that makes it more polar can lower it here, and yet raise it at room temperature, by bringing the Curie point nearer. No such permittivity has a check against measurements.", "A finer k-mesh moved a soft mode's force constant by up to 0.1 eV/Å² in rutile, anatase and SrTiO₃, which is about 3% of a permittivity of 100, and 30% of one of 1,000. Equivalent axes can differ by as much. Four cases were repeated whole on finer meshes, which moved their gaps by under 1%.", "In the first 63 repeats in Quantum ESPRESSO, with other potentials, PBEsol's 1/ε differed by a median 3%. Soft crystals differed more: KTaO₃'s permittivity was about 330 here and 2,500 there, and BaO's 109 and 75.", "A doped cell is one arrangement, and not an average over them. So the arrangement, and the cell's shape, can decide the sign of a change, and of a trend with the share.", "The learned potential slightly favours polar forms. Of the first 135 cells that were searched again from another seed, two ended lower, by 1 and 4 meV per formula unit. "], "doubts": ["Some of these results are doubtful; see the notes after them."], "static_permittivity_along_a_b_c": {"r²SCAN+rVV10": [119, 151, 132], "PBEsol": [128, 161, 117], "LDA": [137, 131, 140]}, "mean_static_permittivity": {"r²SCAN+rVV10": 134, "PBEsol": 135, "LDA": 136}, "principal_static_permittivities": {"r²SCAN+rVV10": [104, 138, 160], "PBEsol": [99.9, 142, 164], "LDA": [120, 129, 159]}, "optical_permittivity_along_a_b_c": {"PBEsol on the r²SCAN+rVV10 structure": [6.2, 6.1, 6.2], "PBEsol": [6.19, 6.08, 6.17], "LDA": [6.33, 6.2, 6.37]}, "along b (the most polarisable axis in PBEsol)": {"static_permittivity's_numerical_range": {"r²SCAN+rVV10": [140, 164], "PBEsol": [148, 177], "LDA": [123, 141]}, "permittivity_between_fields_of_±1_MV_per_cm": {"r²SCAN+rVV10": 153, "PBEsol": 164, "LDA": 127}, "polarisation_gained_in_each_field_uC_per_cm2": {"r²SCAN+rVV10": [18.02, 8.89], "PBEsol": [19.92, 8.88], "LDA": [13.68, 8.65]}, "energy_stored_in_each_field_J_per_cm3": {"r²SCAN+rVV10": [8.72, 3.96], "PBEsol": [9.43, 3.95], "LDA": [7.02, 3.94]}}, "soft_mode_along_a_b_c_per_cm": {"r²SCAN+rVV10": [127, 87, 80], "PBEsol": [82, 80, 82], "LDA": [66, 89, 66]}, "its_share_of_the_ions'_permittivity": {"r²SCAN+rVV10": [0.17, 0.24, 0.28], "PBEsol": [0.11, 0.39, 0.14], "LDA": [0.27, 0.2, 0.12]}, "the_cell's_lowest_and_highest_optical_vibration_per_cm": {"PBEsol": [80, 869]}, "gap_eV": {"r²SCAN+rVV10": 2.45, "PBEsol": 2.11, "LDA": 2.08, "HSE06": 3.52, "dielectric-dependent hybrid": 3.51}, "dielectric-dependent_hybrid's_share_of_exact_exchange": 0.162, "space_group": {"r²SCAN+rVV10": "P1, with a polar distortion", "PBEsol": "P1, with a polar distortion", "LDA": "P1, with a polar distortion"}, "a_b_c_A": {"r²SCAN+rVV10": [3.809, 3.809, 3.814], "PBEsol": [3.804, 3.807, 3.813], "LDA": [3.765, 3.772, 3.772]}, "angles_deg": {"r²SCAN+rVV10": [89.0, 90.1, 90.0], "PBEsol": [88.8, 90.1, 90.0], "LDA": [88.7, 90.1, 90.1]}, "volume_per_formula_unit_A3": {"r²SCAN+rVV10": 55.33, "PBEsol": 55.2, "LDA": 53.55}, "mean_polar_shift_of_Ti_along_a_b_c_A": {"r²SCAN+rVV10": [-0.039, -0.031, 0.06], "PBEsol": [-0.04, -0.035, 0.065], "LDA": [-0.027, -0.022, 0.042]}, "polarisation_of_the_ions'_shifts_by_formal_charges_uC_per_cm2": {"r²SCAN+rVV10": 12.0, "PBEsol": 12.9, "LDA": 9.0}, "mean_angle_at_the_anions_that_join_octahedra_deg": {"r²SCAN+rVV10": 155.2, "PBEsol": 154.9, "LDA": 154.1}, "what_explains_them_in_r²SCAN+rVV10": {"by_element": {"Ca": {"mean_bond_A": 2.464, "shortest_bond_A": 2.306, "coordination": 7.8, "largest_shift_A": 0.33, "mean_PBEsol_born_charge_along_a_b_c_e": [2.44, 2.43, 2.48]}, "Ti": {"mean_bond_A": 1.946, "shortest_bond_A": 1.816, "coordination": 5.8, "largest_shift_A": 0.15, "mean_PBEsol_born_charge_along_a_b_c_e": [6.95, 6.76, 6.88]}, "W": {"mean_bond_A": 1.909, "shortest_bond_A": 1.853, "coordination": 5.9, "largest_shift_A": 0.09, "mean_PBEsol_born_charge_along_a_b_c_e": [8.61, 8.38, 8.41]}, "O": {"largest_shift_A": 0.5, "mean_PBEsol_born_charge_along_a_b_c_e": [-3.1, -3.03, -3.08]}}, "framework's_bonds": {"ideal": 48, "lost": 0, "new": 0}, "valence_edge": {"over_the_mean_potential_at_the_oxygen_cores_eV": 122.2, "elements'_shares": {"O": 0.95}}, "conduction_edge": {"over_the_mean_potential_at_the_oxygen_cores_eV": 124.65, "elements'_shares": {"Ti": 0.61, "W": 0.29, "O": 0.09}}}, "changes": {"from": "perovskite CaTiO₃, stress-free", "1000 over the mean static permittivity": {"r²SCAN+rVV10": 5.5, "PBEsol": 7.2, "LDA": 2.1, "methods_agree_on_the_sign": "yes", "note": "In PBEsol this change is only an estimate, since a direction in the cell that it's compared with is too flat to resolve. With a force constant of 0.02 eV/Å² there, 1000 over that cell's permittivity is 0.2, but it could be from 0 to 0.9."}, "the permittivity between fields of ±1 MV/cm along the most polarisable axis": {"r²SCAN+rVV10": -38.0, "PBEsol": -44.0, "LDA": -22.0, "methods_agree_on_the_sign": "yes"}, "the gap, in eV": {"r²SCAN+rVV10": -0.39, "PBEsol": -0.32, "LDA": -0.34, "HSE06": -0.45, "dielectric-dependent hybrid": -0.35, "methods_agree_on_the_sign": "yes"}}, "r²SCAN+rVV10_structure": {"cell_A": [[7.617, -0.002, -0.007], [-0.002, 7.618, 0.069], [-0.007, 0.069, 7.628]], "fractional_positions": {"Ca": "0.0071 0.9832 0.9777; 0.0034 0.9599 0.4923; 0.0073 0.4788 0.9728; 0.4898 0.0110 0.0209; 0.4906 0.0145 0.5221; 0.4941 0.5286 0.0114; 0.4934 0.5239 0.5319", "Ti": "0.2515 0.2491 0.2571; 0.2380 0.2519 0.7446; 0.2409 0.7366 0.2556; 0.2473 0.7481 0.7530; 0.7476 0.2476 0.7545; 0.7503 0.7431 0.2610; 0.7488 0.7499 0.7587", "W": "0.7544 0.2537 0.2576", "O": "0.2127 0.2126 0.9975; 0.9946 0.2100 0.2943; 0.2921 0.0034 0.2816; 0.3059 0.2823 0.4938; 0.9999 0.2868 0.7251; 0.2164 0.0018 0.7071; 0.2840 0.7896 0.9978; 0.9985 0.7990 0.2228; 0.2196 0.4979 0.1971; 0.2267 0.7218 0.4978; 0.0000 0.7315 0.7944; 0.2880 0.5007 0.7863; 0.7939 0.2078 0.0043; 0.5083 0.2793 0.1952; 0.7072 0.0065 0.2886; 0.7006 0.2918 0.4906; 0.5055 0.2064 0.7796; 0.7869 0.0045 0.7037; 0.7140 0.7956 0.9990; 0.5031 0.6992 0.2725; 0.7873 0.4937 0.1963; 0.7752 0.7204 0.4971; 0.5006 0.7775 0.7143; 0.7143 0.4999 0.7921"}}, "notes_on_the_results": {"doubts": ["In r²SCAN+rVV10, PBEsol and the LDA the cell is polar, so its permittivity may be a frozen ferroelectric's, and far from that at room temperature."]}, "run_times": ["a search with the learned potential PET-MAD (39 atoms): 365 s on 16 vCPUs (AMD EPYC).", "PBEsol relaxation in VASP, 4 runs (39 atoms): 245 to 475 s each on 32 vCPUs (AMD EPYC).", "PBEsol forces on displaced atoms in VASP, 13 runs (39 atoms): 1,174 to 1,991 s each on 32 vCPUs (AMD EPYC, Intel Xeon).", "r²SCAN+rVV10 relaxation in VASP (39 atoms): 1,027 s on 32 vCPUs (AMD EPYC).", "PBEsol permittivity and Born charges by perturbation theory in VASP, 2 runs (39 atoms): 1,150 to 1,223 s each on 32 vCPUs (AMD EPYC).", "r²SCAN+rVV10 forces on displaced atoms in VASP, 7 runs (39 atoms): 819 to 1,459 s each on 32 vCPUs (AMD EPYC, Intel Xeon).", "r²SCAN+rVV10 relaxation under constant forces in VASP, 5 runs (39 atoms): 743 to 1,722 s each on 32 vCPUs (AMD EPYC).", "r²SCAN+rVV10 levels on a fine mesh in VASP (39 atoms): 746 s on 32 vCPUs (AMD EPYC).", "PBEsol relaxation under constant forces in VASP, 2 runs (39 atoms): 543 to 618 s each on 32 vCPUs (AMD EPYC, Intel Xeon).", "PBEsol levels on a fine mesh in VASP, 2 runs (39 atoms): 465 to 569 s each on 32 vCPUs (AMD EPYC).", "LDA relaxation in VASP (39 atoms): 549 s on 32 vCPUs (AMD EPYC).", "LDA forces on displaced atoms in VASP, 3 runs (39 atoms): 559 to 1,570 s each on 32 vCPUs (AMD EPYC).", "LDA permittivity and Born charges by perturbation theory in VASP (39 atoms): 1,831 s on 32 vCPUs (AMD EPYC).", "LDA relaxation under constant forces in VASP, 2 runs (39 atoms): 445 to 509 s each on 32 vCPUs (Intel Xeon).", "LDA levels on a fine mesh in VASP (39 atoms): 718 s on 32 vCPUs (AMD EPYC).", "HSE06 single point in VASP (39 atoms): 1,557 s on 32 vCPUs (AMD EPYC).", "dielectric-dependent hybrid single point in VASP (39 atoms): 723 s on 32 vCPUs (Intel Xeon)."]}